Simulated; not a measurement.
{"formula": "W(PO4)F", "space_group": "C2/c", "property": "infrared spectrum", "method": {"name": "r²SCAN+U (U = 3 eV on W), from the harmonic vibrations at Γ and the Born charges, with those charges from Berry phases, and with the electronic permittivity in HSE06", "program": "dft", "known_error": "In our tests of r²SCAN on 200 measured infrared and Raman lines of 41 crystals, half of the frequencies were within 1.6% and nine in ten within 7%, soft ones worst, but no intensity was compared with a measurement; none of those tests was on a magnet."}, "notes": ["In our tests HSE06's electronic permittivity was 5% below the measured one in MnO, and 7 to 25% below PBEsol+U's in four oxides.", "By symmetry, the optical modes are 8Ag + 10Bg, seen in Raman spectra alone; and 10Au + 11Bu, seen in infrared spectra alone.", "Only a few kinds of bond are examined in naming a mode's motion, so it may also stretch others.", "The magnetic order has less symmetry than the atoms, and the modes are averaged over its domains, so any splitting that it causes is left out.", "The lines are at their harmonic, transverse frequencies. Stability away from Γ wasn't calculated. Intensities are areas, averaged over directions and for a mole of the formula as it's written. A relative one has the largest as 100, and is null where symmetry forbids the line. Brackets give the direction of the field that is absorbed. Only the main shares of the kinetic energy are given.", "The values leave out spin–orbit coupling.", "The remaining notes are on the crystal's structure and ground state.", "The gap in r²SCAN+U may be too narrow, but a U on Mo or W can also open a gap in a crystal that is really a metal.", "The magnetic orders were compared without spin–orbit coupling, which is strong on W, and can change which is lowest.", "r²SCAN+U can choose the wrong magnetic order, or give one to a crystal that really has none."], "caution": "Some of these results are doubtful; see the notes after them.", "values": {"infrared_active_lines": 21, "strongest_line_cm-1": 1021, "its_intensity_km_per_mol": 2232, "total_intensity_km_per_mol": 7386, "highest_polar_longitudinal_frequency_cm-1": 1206, "lines": [{"frequency_cm-1": 41, "symmetry": "Bg", "relative_intensity": null, "raman_active": true, "kinetic_energy": "O 80%"}, {"frequency_cm-1": 100, "symmetry": "Bg", "relative_intensity": null, "raman_active": true, "kinetic_energy": "O 68%, F 19%"}, {"frequency_cm-1": 105, "symmetry": "Bu (⊥ b)", "relative_intensity": 0, "raman_active": false, "kinetic_energy": "W 68%, O 28%"}, {"frequency_cm-1": 115, "symmetry": "Au (∥ b)", "relative_intensity": 0, "raman_active": false, "kinetic_energy": "W 58%, O 39%"}, {"frequency_cm-1": 138, "symmetry": "Ag", "relative_intensity": null, "raman_active": true, "kinetic_energy": "O 92%", "motion": "turns PO₄ groups"}, {"frequency_cm-1": 163, "symmetry": "Bg", "relative_intensity": null, "raman_active": true, "kinetic_energy": "F 71%, O 21%"}, {"frequency_cm-1": 182, "symmetry": "Au (∥ b)", "relative_intensity": 0, "raman_active": false, "kinetic_energy": "W 68%, F 20%"}, {"frequency_cm-1": 194, "symmetry": "Bu (⊥ b)", "relative_intensity": 2, "raman_active": false, "kinetic_energy": "O 57%, W 23%, P 15%"}, {"frequency_cm-1": 210, "symmetry": "Bu (⊥ b)", "relative_intensity": 3, "raman_active": false, "kinetic_energy": "O 65%, W 24%"}, {"frequency_cm-1": 230, "symmetry": "Bu (⊥ b)", "relative_intensity": 0, "raman_active": false, "kinetic_energy": "F 79%, O 16%"}, {"frequency_cm-1": 232, "symmetry": "Au (∥ b)", "relative_intensity": 7, "raman_active": false, "kinetic_energy": "O 59%, W 40%"}, {"frequency_cm-1": 258, "symmetry": "Ag", "relative_intensity": null, "raman_active": true, "kinetic_energy": "F 99%"}, {"frequency_cm-1": 259, "symmetry": "Bu (⊥ b)", "relative_intensity": 16, "raman_active": false, "kinetic_energy": "O 59%, W 27%"}, {"frequency_cm-1": 276, "symmetry": "Bg", "relative_intensity": null, "raman_active": true, "kinetic_energy": "O 88%", "motion": "turns PO₄ groups"}, {"frequency_cm-1": 293, "symmetry": "Ag", "relative_intensity": null, "raman_active": true, "kinetic_energy": "O 79%, P 21%"}, {"frequency_cm-1": 313, "symmetry": "Au (∥ b)", "relative_intensity": 4, "raman_active": false, "kinetic_energy": "O 54%, W 32%"}, {"frequency_cm-1": 343, "symmetry": "Au (∥ b)", "relative_intensity": 3, "raman_active": false, "kinetic_energy": "F 67%, W 24%"}, {"frequency_cm-1": 351, "symmetry": "Bu (⊥ b)", "relative_intensity": 15, "raman_active": false, "kinetic_energy": "O 87%", "motion": "turns PO₄ groups"}, {"frequency_cm-1": 373, "symmetry": "Bg", "relative_intensity": null, "raman_active": true, "kinetic_energy": "O 84%", "motion": "shifts PO₄ groups"}, {"frequency_cm-1": 392, "symmetry": "Ag", "relative_intensity": null, "raman_active": true, "kinetic_energy": "O 100%", "motion": "bends PO₄ groups"}, {"frequency_cm-1": 399, "symmetry": "Au (∥ b)", "relative_intensity": 0, "raman_active": false, "kinetic_energy": "O 90%", "motion": "bends PO₄ groups"}, {"frequency_cm-1": 476, "symmetry": "Bu (⊥ b)", "relative_intensity": 19, "raman_active": false, "kinetic_energy": "F 90%", "motion": "stretches W–F"}, {"frequency_cm-1": 487, "symmetry": "Ag", "relative_intensity": null, "raman_active": true, "kinetic_energy": "O 99%", "motion": "bends PO₄ groups"}, {"frequency_cm-1": 498, "symmetry": "Au (∥ b)", "relative_intensity": 11, "raman_active": false, "kinetic_energy": "O 96%", "motion": "bends PO₄ groups"}, {"frequency_cm-1": 562, "symmetry": "Bu (⊥ b)", "relative_intensity": 4, "raman_active": false, "kinetic_energy": "O 54%, P 40%", "motion": "bends PO₄ groups"}, {"frequency_cm-1": 567, "symmetry": "Bg", "relative_intensity": null, "raman_active": true, "kinetic_energy": "F 68%, O 17%, P 16%", "motion": "stretches W–F"}, {"frequency_cm-1": 592, "symmetry": "Bg", "relative_intensity": null, "raman_active": true, "kinetic_energy": "O 48%, F 30%, P 22%", "motion": "bends PO₄ groups"}, {"frequency_cm-1": 594, "symmetry": "Ag", "relative_intensity": null, "raman_active": true, "kinetic_energy": "O 66%, P 34%", "motion": "bends PO₄ groups"}, {"frequency_cm-1": 604, "symmetry": "Au (∥ b)", "relative_intensity": 0, "raman_active": false, "kinetic_energy": "O 67%, P 28%", "motion": "bends PO₄ groups"}, {"frequency_cm-1": 642, "symmetry": "Bu (⊥ b)", "relative_intensity": 3, "raman_active": false, "kinetic_energy": "O 68%, P 27%", "motion": "bends PO₄ groups"}, {"frequency_cm-1": 644, "symmetry": "Bg", "relative_intensity": null, "raman_active": true, "kinetic_energy": "O 64%, P 35%", "motion": "bends PO₄ groups"}, {"frequency_cm-1": 987, "symmetry": "Bu (⊥ b)", "relative_intensity": 53, "raman_active": false, "kinetic_energy": "O 60%, P 40%", "motion": "stretches P–O antisymmetrically"}, {"frequency_cm-1": 991, "symmetry": "Au (∥ b)", "relative_intensity": 86, "raman_active": false, "kinetic_energy": "O 62%, P 38%", "motion": "stretches P–O antisymmetrically"}, {"frequency_cm-1": 997, "symmetry": "Bg", "relative_intensity": null, "raman_active": true, "kinetic_energy": "O 63%, P 37%", "motion": "stretches P–O antisymmetrically"}, {"frequency_cm-1": 997, "symmetry": "Ag", "relative_intensity": null, "raman_active": true, "kinetic_energy": "O 64%, P 36%", "motion": "stretches P–O antisymmetrically"}, {"frequency_cm-1": 1021, "symmetry": "Bu (⊥ b)", "relative_intensity": 100, "raman_active": false, "kinetic_energy": "O 63%, P 37%", "motion": "stretches P–O antisymmetrically"}, {"frequency_cm-1": 1053, "symmetry": "Au (∥ b)", "relative_intensity": 4, "raman_active": false, "kinetic_energy": "O 95%", "motion": "stretches P–O"}, {"frequency_cm-1": 1082, "symmetry": "Ag", "relative_intensity": null, "raman_active": true, "kinetic_energy": "O 99%", "motion": "stretches P–O symmetrically"}, {"frequency_cm-1": 1167, "symmetry": "Bg", "relative_intensity": null, "raman_active": true, "kinetic_energy": "O 67%, P 33%", "motion": "stretches P–O antisymmetrically"}]}, "structure": {"cell": {"a": 7.1, "b": 7.883, "c": 7.542, "beta": 116.7}, "sites": [["W", "4c", 0.25, 0.25, 0], ["P", "4e", 0, 0.0899, 0.25], ["O", "8f", 0.048, 0.203, 0.1107], ["O", "8f", 0.193, 0.0203, 0.875], ["F", "4e", 0, 0.6566, 0.25]], "relaxed_in": "r²SCAN+U (U = 3 eV on W)", "starting_structure": "a calculated one from the Alexandria database"}, "ground_state": {"method": "r²SCAN+U", "program": "dft", "energy_above_hull_meV_per_atom": 0, "magnetic_order": "antiferromagnetic"}, "notes_on_the_results": {"notes": ["The second strongest line, at 991 cm⁻¹, is 86% as strong as the strongest, so a small error could make them change places.", "The Born charges, as means over directions and each element's atoms, are 5.00 for W, 4.50 for P, −2.08 for O and −1.20 for F. A line's dipole needn't follow from the mean Born charges, since their principal values run from 3.46 to 6.35 for W, from −4.35 to −0.95 for O and from −2.61 to −0.44 for F.", "The remaining notes are on the crystal's structure and ground state.", "The crystal's relaxation began in space group P-1 with 14 atoms in the primitive cell, and ended within 0.03 Å of the higher symmetry of space group C2/c.", "In rougher runs, whose k-points may differ, another magnetic order lies only 2.8 meV per W above the one that is given, and has a gap in r²SCAN+U that is about 0.3 eV narrower."]}, "run_times": {"this_property": ["r²SCAN+U finite-difference Γ-point phonons with their ground state (28 atoms, 48 k-points, spin-polarised): 13 min on 16 vCPUs (AMD EPYC).", "r²SCAN+U single point with Berry-phase polarisation, 43 runs (28 atoms, 4×4×4 k-mesh, spin-polarised): 16 to 48 s each on 16 vCPUs (AMD EPYC), summing to 26 min.", "HSE06 single point (28 atoms, 18 k-points, spin-polarised): 6.7 min on 16 vCPUs (AMD EPYC).", "HSE06 DFPT permittivity and Born charges with their ground state (28 atoms, 18 k-points, further k-points of its own for the field's response, spin-polarised): 5.6 min on 32 vCPUs (AMD EPYC).", "Together these used 15 vCPU-hours."]}}